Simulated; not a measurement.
{"formula": "BiGaF6", "space_group": "R-3", "property": "band gap", "method": {"name": "HSE06, without phonons or spin–orbit coupling, but for the values that name the coupling", "program": "dft", "known_error": "In our tests on 56 compounds of Tl, Pb or Bi, HSE06 without spin–orbit coupling missed the measured gap by 0.5 eV on average, and was usually too wide."}, "notes": ["The change that spin–orbit coupling makes to the gap is from HSE06 made self-consistent with it.", "In our tests on 16 gaps under 4 eV, HSE06 with the coupling was 0.2 eV narrower than measured on average, and it can be 1 eV narrower in an ionic crystal.", "Coordinates of k are in the reciprocal axes of the conventional cell."], "values": {"band_gap_eV": 6.44, "gap_type": "indirect", "valence_top_at": "zone-boundary point k = (0, 0.5, 1)", "conduction_bottom_at": "zone-boundary point k = (0, 0, 1.5)", "least_direct_gap_eV": 6.67, "least_direct_gap_at": "zone-boundary point k = (0, 0, 1.5)", "band_gap_with_spin_orbit_eV": 5.68, "least_direct_gap_with_spin_orbit_eV": 5.94}, "structure": {"cell": {"a": 5.265, "c": 14.529}, "sites": [["Bi", "3a", 0, 0, 0], ["Ga", "3b", 0, 0, 0.5], ["F", "18f", 0.0048, 0.2946, 0.5758]], "relaxed_in": "r²SCAN", "starting_structure": "a calculated one from the Alexandria database"}, "ground_state": {"method": "r²SCAN", "program": "dft", "energy_above_hull_meV_per_atom": 40, "band_gap_eV": 5.48, "band_gap_with_spin_orbit_eV": 4.74, "magnetic_order": "none"}, "run_times": {"this_property": ["HSE06 single point with band energies (8 atoms, 50 k-points, bands at 2 k-points): 10 s on 16 vCPUs (AMD EPYC).", "HSE06+SOC single point with band energies (8 atoms, 50 k-points, bands at 2 k-points): 48 s on 16 vCPUs (AMD EPYC).", "Together these used 15 vCPU-minutes."]}}